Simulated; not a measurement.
{"formula": "Zr2Co2Zn", "space_group": "Immm", "property": "magnetocrystalline anisotropy and orbital moments", "method": {"name": "r²SCAN with spin–orbit coupling, in the projected form, by second variation, summed by tetrahedra", "program": "dft", "known_error": "On 20 ferromagnetic metals in our tests, given their measured structures and orders, it had the measured easy direction for 16 and the anisotropy constant within a factor of two for 10, but another order can reverse its sign. r²SCAN has no unique form for spins that can tilt. On 60 random magnets with small cells, in the DFT code but with smearing, older PAW data and coarser k-meshes, the spin–orbit part in its multicollinear form, which we trust less, differed from the projected form's by a median of 21%, and had the other sign for 6. In the projected form, second variation came within 10% of self-consistent runs for 56 of the 58 of those that had both."}, "notes": ["The anisotropy is for 0 K, and includes the dipolar energy. We haven't tested the orbital moments against measurements.", "The remaining notes are on the crystal's structure and ground state.", "r²SCAN puts the magnetic metals Cr, Fe and Co too low in energy beside many of their compounds, so one that has been made can seem unstable, most of all where that element is among its competing phases.", "r²SCAN can give a metal moments that are too large, or that the real one lacks, and can choose the wrong order."], "values": {"anisotropy_constant_MJ_per_m3": 0.084, "anisotropy_energy_meV_per_magnetic_atom": 0.021, "easy_axis": "c", "hard_axis": "a", "direction_is_clear_of_the_k_point_error": true, "orbital_moments_μB": {"spins along c": {"Zr": -0.003, "Co": 0.051}, "spins along b": {"Zr": -0.002, "Co": 0.044}}}, "structure": {"cell": {"a": 4.124, "b": 5.141, "c": 7.472}, "sites": [["Zr", "4i", 0, 0, 0.2911], ["Co", "4g", 0, 0.282, 0], ["Zn", "2b", 0, 0.5, 0.5]], "relaxed_in": "r²SCAN", "starting_structure": "a calculated one from the Open Quantum Materials Database"}, "ground_state": {"method": "r²SCAN", "program": "dft", "energy_above_hull_meV_per_atom": 40, "magnetic_order": "antiferromagnetic"}, "notes_on_the_results": {"notes": ["In the calculated order, spins are parallel out to 4.12 Å, and opposed in all of the Co–Co pairs at 4.28 Å and in none at 4.69 Å. The real crystal's pattern can be another.", "Spin–orbit coupling is added to the collinear state by second variation. In r²SCAN the spin moments within atomic spheres are Zr ±0.04, Co ±0.94 μB.", "The easiest direction is c. Spins along b cost 0.0207 meV per magnetic atom more, and along a, the hardest, 0.0607. The barrier between the first two is K = 0.084 MJ/m³, to within about 0.016 from the k-points and how they are summed.", "In meV per magnetic atom, the energy along b less that along c is made of +0.0293 from spin–orbit coupling in second variation with smearing, +0.0028 from removing the smearing and −0.0114 from the dipolar fields between the atoms (without a sample's shape). Half the change in each element's spin–orbit energy is Zr −0.0052, Co +0.0355, Zn −0.0019. That splits what two elements cause together equally between them, and would add up to the first part if second order were exact.", "Orbital moments are means over a site's atoms, projected on orthogonalised (Löwdin) atomic orbitals, in second variation, and positive where parallel to the atom's spin.", "The dipolar part is summed over the spin density of the run without spin–orbit coupling. It leaves out each atom's field on itself, taking an atom to be all the points that lie nearest to it. With touching spheres as the atoms, it would be −0.0122 meV per magnetic atom, in place of −0.0114.", "In its projected form, r²SCAN sees the spin density only along the direction that is being tested, so a tilt of the spins away from that direction has no exchange field.", "The finest k-mesh has 2,048 points. The directions' energies are summed on it by tetrahedra, which have no smearing but converge more slowly with the k-mesh. The density, the spin and orbital moments and the elements' shares have a Gaussian smearing of 0.1 eV. The PAW data and the cutoff, of 561 eV, are the defaults of the DFT code."]}, "run_times": {"this_property": ["r²SCAN single point (10 atoms, 256 k-points, spin-polarised): 16 s on 4 vCPUs (Intel Xeon).", "NumPy and SciPy, dipolar sum over the spin density: 3 s on 4 vCPUs (Intel Xeon).", "r²SCAN single point with force-theorem magnetic anisotropy, continued from the converged state (10 atoms, 256 k-points, 2,048-point k-mesh for the non-self-consistent bands, spin-polarised): 3.4 min on 4 vCPUs (Intel Xeon).", "Together these used 15 vCPU-minutes."]}}